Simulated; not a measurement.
{"formula": "MnGeAs2", "space_group": "I-42d", "property": "relaxed structure and ground state", "method": {"name": "PBE+D3", "program": "dft", "in_general": "The crystal is relaxed with density functional theory in a plane-wave PAW code, using PBE+D3, with spin. That is PBE, a GGA functional, with the D3(BJ) correction for dispersion forces. DFT starts from a learned potential's guess (PET-MAD or PET-OMat) where that lies near the starting structure, and from the starting structure too where the guess goes far. A few collinear magnetic orders are tried wherever a moment survives, and the relaxation keeps the starting symmetry unless such an order lowers it. All this is at 0 K, for perfectly ordered crystals, without zero-point energy, spin–orbit coupling or a Hubbard U."}, "values": {"volume_Å3_per_atom": 22.55, "density_g_per_cm3": 5.11, "formation_energy_eV_per_atom": 0.018, "band_gap_eV": 0.49, "least_direct_gap_eV": 0.72, "magnetic_order": "antiferromagnetic", "net_spin_moment_μB_per_formula_unit": 0.0, "largest_atomic_spin_moment_μB": 3.6}, "structure": {"cell": {"a": 5.747, "c": 10.925}, "sites": [["Mn", "4a", 0, 0, 0], ["Ge", "4b", 0, 0, 0.5], ["As", "8d", 0.2507, 0.25, 0.125]], "relaxed_in": "PBE+D3", "starting_structure": "a calculated one from the Alexandria database", "before_relaxation": {"space_group": "I-42d", "cell": {"a": 5.791, "c": 11.388}, "sites": [["Mn", "4a", 0, 0, 0], ["Ge", "4b", 0, 0, 0.5], ["As", "8d", 0.2445, 0.25, 0.125]]}}, "notes_on_the_results": {"notes": ["Relaxed MnGeAs₂: space group I-42d, 8 atoms in the primitive cell, 22.55 Å³ per atom, 5.11 g/cm³", "Neighbours: Mn has 4 As at 2.45 Å [MnAs₄ tetrahedron]. Ge has 4 As at 2.45 Å [GeAs₄ tetrahedron]. As has 2 Ge at 2.45 Å and 2 Mn at 2.45 Å. The shortest Mn–Mn distance is 3.96 Å, Mn–Ge 3.96 Å and Ge–Ge 3.96 Å.", "Formation energy: 0.018 eV per atom, from antiferromagnetic γ-Mn (space group I4/mmm, not its usual form), Ge (space group Fd-3m) and grey As (space group R-3m).", "Magnetism: antiferromagnetic, with no net moment. Spins are opposed in all of the Mn–Mn pairs at 3.96 Å and in none at 5.75 Å. The spins form alternating (001) layers, 2.7 Å apart. The moments within atomic spheres, whose radii are about 0.4 of each atom's shortest bond and so grow with it, are Mn ±3.60 μB.", "This is the lowest state found from six collinear starts. On the structure relaxed from parallel spins, rougher runs with fewer k-points give the states these energies in meV per Mn, by the share of Mn–Mn pairs that are opposed: this order (all at 3.99 Å and none at 5.70 Å), −148; 3/4 at 3.99 Å and half at 5.70 Å, −114; half at 3.99 Å and none at 5.70 Å, −57; half at 3.99 Å and all at 5.70 Å, −49; parallel, 0. With each relaxed and with the full k-points, this state lies 184 meV per Mn below parallel spins. The list leaves out further states, from −36 up. In the list, the states at −114, −57, −49 and 0 are metals.", "Band gap (PBE+D3): 0.49 eV, indirect, from the zone-boundary point k = (0.5, 0.5, 0.5) to the zone-boundary point k = (0, 0, 1). The least direct gap is 0.72 eV, at a point near k = (0, 0, 0.44). Here k is in the reciprocal axes of the conventional cell."]}, "run_times": {"this_calculation": ["The learned potential PET-OMat, first guess at the structure, which DFT may not use (8 atoms): 14 s on 4 vCPUs (AMD EPYC).", "PBE+D3 single point, 7 runs (spin-polarised): from 8 s (8 atoms, 75 k-points) to 25 s (8 atoms, 600 k-points) on 4 vCPUs (AMD EPYC), summing to 96 s.", "PBE+D3 single point, 3 runs (16 atoms, 108 k-points, spin-polarised, light settings): 10 to 20 s each on 16 vCPUs, summing to 47 s.", "PBE+D3 relaxation, 2 runs (8 atoms, spin-polarised): 18 s (5×5×5 k-mesh, 6 steps) and 42 s (200 k-points, 8 steps) on 4 vCPUs (AMD EPYC).", "PBE+D3 single point with band energies, 3 runs (8 atoms, 200 k-points, spin-polarised): from 13 s (bands at 6 k-points) to 27 s (bands at 97 k-points) on 4 vCPUs (AMD EPYC), summing to 55 s.", "s-dftd3, D3 dispersion energies at several volumes (8 atoms): 1 s on 4 vCPUs (AMD EPYC).", "Together these used 28 vCPU-minutes."]}}